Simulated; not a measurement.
{"formula": "LiSr2C3H", "space_group": "P4/mbm", "property": "refractive index and optical absorption", "method": {"name": "r²SCAN by independent particles, moved to HSE06's gap, without excitons, local fields, phonons or spin–orbit coupling", "program": "dft", "known_error": "In our tests on 54 crystals with direct gaps over 1.2 eV, it missed the refractive index measured below the gap by 3% on average, while Abbe numbers were about a quarter too high, and absorption near the edge was often only half the measured."}, "notes": ["Local fields, which are strong in a molecule or a molecular ion, would lower the index most along its bonds, and can halve the birefringence.", "The onsets share the error of HSE06's gap. In our tests on 150 semiconductors to which it gave 1 to 4 eV, HSE06 missed the measured gap by 0.3 eV on average, and was up to about 1 eV too narrow in ionic ones.", "Coordinates of k are in the reciprocal axes of the conventional cell.", "The remaining notes are on the crystal's structure and ground state.", "The gap in r²SCAN is typically 20 to 30% too narrow, by our tests."], "structure": {"cell": {"a": 7.173, "c": 3.969}, "sites": [["Li", "2a", 0, 0, 0], ["Sr", "4h", 0.1816, 0.6816, 0.5], ["C", "2d", 0, 0.5, 0], ["C", "4g", 0.3693, 0.8693, 0], ["H", "2b", 0, 0, 0.5]], "relaxed_in": "r²SCAN", "starting_structure": "a guess, made by putting other elements into another crystal's structure, and relaxing or resizing it with learned potentials"}, "values": {"refractive_index_at_long_wavelengths": 2.46, "electronic_permittivity": 6.07, "refractive_index_at_589_nm": 2.8, "refractive_index_at_589_nm_by_polarisation": {"across c": 2.93, "along c": 2.51}, "birefringence_at_long_wavelengths": 0.304, "birefringence_at_589_nm": 0.414, "abbe_number": null, "onset_of_direct_absorption_at_1_per_μm_eV": 2.37, "onset_above_band_gap_eV": 0.42, "onset_of_direct_absorption_at_10_per_μm_eV": 2.71, "direct_absorption_at_589_nm_per_μm": 0, "efficiency_of_an_ideal_solar_cell_0.5_μm_thick_by_direct_absorption_percent": 11.9}, "ground_state": {"method": "r²SCAN", "program": "dft", "energy_above_hull_meV_per_atom": 0, "magnetic_order": "none"}, "notes_on_the_results": {"notes": ["Every transition is moved up by 0.39 eV, which makes the least direct gap 2.37 eV, as in HSE06. The band gap in HSE06 is 1.95 eV, and without phonons nothing is absorbed between the two.", "The transition across r²SCAN's least direct gap, at a point near k = (0.11, 0.11, 0), is weak: its Kane energy 2|p|²/m is 0.44 eV, as a mean over polarisations (0.00 across c and 1.3 along c). That is summed over the 2 transitions within about 0.03 eV of the lowest. The first transition at that point whose mean Kane energy is 1 eV or more lies 0.42 eV higher.", "Up to 9 eV, the mean ε₂, smoothed by 0.1 eV, has peaks of 7.8 at 3.8 eV, 8.2 at 4.5 eV and 4.2 at 6.8 eV.", "The mean index rises by 0.4182 from 656 to 486 nm, for an Abbe number of 4.3, which doesn't count, since the crystal absorbs at or near those wavelengths.", "Sunlight (AM1.5G) offers 15.7 mA/cm² above the band gap of 1.95 eV, of which a film 500 nm thick on a mirror, with no reflection at its front, absorbs 7.9 by direct transitions. With only the radiative loss of a perfect absorber with that gap, a film's efficiency would be 11.9%. With so indirect a gap a real film also absorbs with a phonon's help, as silicon does, and could be far more efficient."]}, "run_times": {"this_property": ["HSE06 single point with band energies (14 atoms, 54 k-points, bands at 6 k-points): 14 s on 16 vCPUs (Intel Xeon).", "r²SCAN single point with independent-particle optics (14 atoms, 80 k-points, 20-point k-mesh for the optics, 100 bands, k·p interpolation between the k-points): 51 s on 4 vCPUs (Intel Xeon).", "r²SCAN single point with independent-particle optics (14 atoms, 80 k-points, 1 k-point for the optics, 41 empty bands): 13 s on 4 vCPUs (Intel Xeon).", "Together these used 8.0 vCPU-minutes."]}}